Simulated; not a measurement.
{"material": "amorphous As₂₉Ge₂₈Se₄₃", "family": "infrared chalcogenide glasses", "design": {"base": "Se", "second": "Ge", "second_percent": 28, "third": "As", "third_percent": 29, "fourth": null, "fourth_percent": 0}, "nominal_atomic_percent": {"As": 29.0, "Ge": 28.0, "Se": 43.0}, "method": "One cell of this glass, which learned potentials quenched from the melt and DFT then relaxed. One cell's values scatter about the glass's. The melts were cooled under a load, which was chosen to bring six trial glasses near their measured densities. So fast a quench leaves more disorder than a real glass has, and the composition may really crystallise or unmix. VASP then calculated the cells in r²SCAN+rVV10 at one k-point, without spin. A cell counts as relaxed if no force is over 0.15 eV/Å. A learned potential proposes how the ions follow a strain or a field, and directions in which it slides are pinned. That can leave one cell's modulus a fifth too high. The moduli are Voigt's averages, an upper bound. Neighbours are counted within 0.4 Å of the sum of their covalent radii but not across four-membered rings, and their means are over the atoms. The mean bond length averages each kind of bond's median. The formation energy is from the elements' crystals and molecules, whose runs had their own cutoff and k-meshes, with no correction. The electrons' responses are plain r²SCAN's. The spectrum is of independent electrons on a finer mesh, with the empty bands raised by HSE06's shift. Tauc's line is fitted where α is 100,000 to 400,000 per cm. The index is at 1550 nm, from that spectrum alone. The index leaves out the defects' absorption, below the Tauc gap or under 0.25 eV in r²SCAN. A nearly gapless cell's index can be a fifth from the others'.", "check_against_measurements": {"summary": "Against measurements on chalcogenide films and glasses, this method's mean error, and its root-mean-square error in a change, were: density 3% low and 4% (32 cases, and 1 with no value); Young's modulus 14% low and 20% (32 cases); index 7% high and 11% (18 cases); dielectric constant κ 4% high and 24% (8 cases, and 2 with no value); Tauc gap 22% low and 29% (27 cases). Over amorphous materials of all sorts, they were 1% high and 2% for 50 bond lengths, and 1% high and 13% for 53 coordination numbers. Between like materials the Tauc gap did no better than predicting no change. There were too few cases to judge dielectric constant κ. No formation energy or thermal conductivity was compared.", "properties": {"density": {"bar": "met", "least_change_taken_as_resolved": "10%"}, "Young's modulus": {"bar": "missed, with an error in a change of 20%, against a bar of 13% and 44% for predicting no change", "least_change_taken_as_resolved": "22%"}, "refractive index": {"bar": "missed, with an error in a change of 11%, against a bar of 3.5% and 22% for predicting no change", "least_change_taken_as_resolved": "13%"}, "mean bond length": {"bar": "missed, with an error in a change of 2.7% among films, against a bar of 2% and 22% for predicting no change", "least_change_taken_as_resolved": "4%"}, "mean coordination number": {"bar": "missed, with an error in a change of 13% (15% among films), against a bar of 10% and 69% for predicting no change", "least_change_taken_as_resolved": "17%"}}, "failed": {"Tauc gap, between like materials": "an error in a change of 29%, against a bar of 9% and 24% for predicting no change"}}, "atoms_in_the_cell": {"As": 28, "Ge": 27, "Se": 42}, "density_g_per_cm3": 4.667, "youngs_modulus_gpa": 26.686, "mean_coordination": 2.804, "mean_bond_length_angstrom": 2.438, "formation_energy_ev_per_atom": -0.084, "static_dielectric_constant": 14.373, "refractive_index": 3.147, "tauc_gap_ev": 1.26, "bulk_modulus_gpa": 19.928, "shear_modulus_gpa": 10.45, "electronic_dielectric_constant": 9.101, "hse06_gap_between_levels_at_gamma_ev": 1.378, "failures": [], "structure_from_the_learned_potential": {"cubic_cell_side_angstrom": 13.836, "positions_angstrom": {"As": [[11.283, 4.365, 8.688], [11.816, 6.708, 5.421], [1.28, 9.391, 11.222], [8.313, 7.491, 11.896], [0.623, 5.249, 13.018], [0.351, 3.005, 5.88], [13.405, 3.052, 13.472], [0.021, 0.607, 6.527], [4.555, 13.18, 3.482], [0.987, 3.986, 7.987], [0.225, 13.266, 12.586], [5.803, 9.077, 0.343], [11.751, 8.05, 13.191], [2.498, 9.991, 0.889], [4.732, 7.638, 12.418], [2.474, 7.807, 13.321], [12.511, 10.083, 0.559], [3.949, 4.952, 10.39], [10.016, 10.17, 9.899], [7.943, 8.922, 9.413], [0.689, 10.799, 13.136], [11.605, 4.29, 0.885], [8.951, 3.55, 9.203], [2.229, 6.686, 9.921], [6.349, 13.684, 5.217], [9.856, 9.383, 12.282], [10.946, 6.619, 7.732], [0.063, 5.699, 10.673]], "Ge": [[6.123, 1.909, 2.223], [11.13, 4.446, 4.549], [9.639, 7.12, 4.374], [11.494, 12.414, 5.153], [3.571, 9.13, 7.811], [13.113, 7.955, 11.163], [2.007, 6.889, 4.075], [8.045, 11.996, 4.545], [8.108, 3.905, 13.413], [11.772, 8.607, 9.204], [2.903, 4.396, 12.594], [2.176, 6.056, 7.515], [8.999, 11.344, 13.709], [7.032, 10.734, 7.915], [10.762, 1.181, 12.808], [0.428, 9.285, 2.071], [4.977, 6.1, 4.574], [3.129, 3.153, 8.829], [3.755, 1.073, 11.667], [4.349, 11.692, 10.044], [0.578, 11.064, 9.574], [7.29, 1.617, 12.726], [8.53, 7.17, 7.78], [8.704, 9.637, 1.728], [11.743, 3.14, 6.552], [6.535, 3.695, 6.465], [1.18, 12.424, 3.662]], "Se": [[2.534, 11.895, 8.436], [5.829, 1.773, 10.808], [0.212, 6.98, 2.49], [9.904, 2.508, 0.856], [8.42, 2.213, 7.303], [2.08, 1.394, 10.059], [9.933, 12.852, 3.362], [9.001, 11.34, 6.668], [3.736, 12.566, 12.188], [3.97, 1.64, 3.148], [4.716, 9.372, 10.147], [2.886, 4.744, 4.171], [12.71, 3.683, 2.908], [9.079, 4.974, 3.471], [3.834, 8.252, 3.588], [13.119, 10.08, 7.827], [6.452, 4.06, 1.39], [3.929, 5.981, 0.397], [12.115, 2.589, 11.496], [4.757, 2.171, 7.446], [6.56, 0.148, 0.671], [1.761, 12.891, 1.518], [0.087, 10.368, 4.175], [7.312, 5.299, 8.685], [5.355, 10.142, 6.403], [8.989, 0.372, 11.509], [7.469, 1.711, 4.202], [1.071, 7.636, 6.168], [4.487, 6.454, 7.131], [2.934, 12.749, 5.211], [10.043, 6.144, 11.171], [6.973, 10.262, 3.276], [7.675, 7.568, 0.842], [10.542, 8.811, 2.973], [11.468, 0.774, 7.073], [3.23, 2.274, 13.65], [12.972, 12.737, 10.479], [6.35, 12.659, 9.19], [13.282, 0.225, 4.182], [6.816, 10.677, 12.709], [12.086, 13.426, 0.142], [7.769, 7.856, 5.652]]}}, "structure_relaxed_by_dft": {"cubic_cell_side_angstrom": 13.794, "positions_angstrom": {"As": [[11.132, 3.99, 8.648], [11.825, 6.343, 5.453], [1.277, 9.553, 11.04], [8.246, 7.547, 11.678], [0.461, 5.365, 12.813], [0.285, 2.817, 5.937], [13.334, 3.114, 13.37], [0.084, 0.423, 6.635], [4.534, 13.089, 3.446], [0.901, 4.05, 7.942], [0.32, 13.304, 12.659], [5.723, 9.074, 0.393], [11.805, 8.042, 12.876], [2.452, 9.969, 0.822], [4.73, 7.632, 12.371], [2.421, 7.842, 13.144], [12.454, 10.032, 0.434], [3.897, 4.975, 10.349], [10.031, 10.387, 9.985], [8.194, 8.881, 9.364], [0.674, 10.81, 13.037], [11.54, 4.244, 0.96], [8.789, 3.334, 9.178], [2.214, 6.715, 9.829], [6.275, 13.628, 5.238], [9.843, 9.386, 12.259], [11.156, 6.319, 7.835], [13.734, 5.849, 10.448]], "Ge": [[5.954, 1.96, 2.225], [11.065, 4.16, 4.546], [9.699, 6.914, 4.4], [11.439, 12.248, 5.183], [3.594, 9.177, 7.806], [12.985, 8.232, 10.718], [1.971, 6.932, 4.082], [8.01, 11.977, 4.574], [8.03, 3.846, 13.36], [11.711, 9.039, 8.658], [2.753, 4.45, 12.496], [2.192, 6.071, 7.424], [9.033, 11.264, 0.023], [7.088, 10.67, 7.973], [10.706, 1.115, 12.865], [0.384, 9.158, 1.94], [5.001, 6.255, 4.559], [3.045, 3.193, 8.802], [3.687, 1.11, 11.641], [4.5, 11.726, 10.112], [0.744, 11.395, 9.511], [7.214, 1.555, 12.705], [8.774, 6.989, 7.8], [8.681, 9.502, 1.802], [11.575, 2.816, 6.54], [6.48, 3.668, 6.401], [1.175, 12.209, 3.644]], "Se": [[2.792, 12.164, 8.497], [5.776, 1.77, 10.755], [0.244, 6.858, 2.419], [9.801, 2.469, 0.909], [8.335, 2.113, 7.164], [1.942, 1.526, 10.11], [9.877, 12.871, 3.404], [9.02, 11.314, 6.676], [3.786, 12.577, 12.241], [3.829, 1.593, 3.196], [4.809, 9.38, 10.136], [2.918, 4.805, 4.301], [12.667, 3.441, 2.891], [9.033, 4.786, 3.468], [3.773, 8.327, 3.549], [13.295, 10.686, 7.675], [6.341, 4.093, 1.338], [3.786, 6.033, 0.375], [11.913, 2.623, 11.506], [4.643, 2.167, 7.423], [6.4, 0.171, 0.719], [1.744, 12.829, 1.534], [13.785, 10.192, 4.055], [7.324, 5.22, 8.667], [5.444, 10.138, 6.41], [8.928, 0.196, 11.617], [7.352, 1.726, 4.183], [1.063, 7.736, 6.179], [4.531, 6.614, 7.144], [2.968, 12.452, 5.168], [9.994, 6.143, 11.095], [6.974, 10.204, 3.35], [7.51, 7.54, 0.964], [10.558, 8.583, 2.941], [11.45, 0.44, 7.119], [3.16, 2.353, 13.601], [12.983, 12.897, 10.559], [6.54, 12.614, 9.268], [13.304, 0.059, 4.282], [6.864, 10.643, 12.73], [12.195, 13.524, 0.34], [7.936, 7.776, 5.704]]}}, "run_times": ["melt and quench on a learned NEP in LAMMPS, and an anneal on PET-MAD-S 1.6, 6 runs (97 to 103 atoms): 1,225 to 1,301 s each on 4 vCPUs (AMD EPYC).", "r²SCAN+rVV10 relaxation in VASP, 6 runs (97 to 103 atoms): 546 to 1,501 s each on 16 vCPUs (AMD EPYC, Intel Xeon).", "r²SCAN response to a field in VASP, 4 runs (97 to 103 atoms): 1,137 to 3,292 s each on 16 vCPUs (AMD EPYC, Intel Xeon).", "r²SCAN+rVV10 force constants in VASP, 4 runs (97 to 103 atoms): 464 to 657 s each on 16 vCPUs (AMD EPYC).", "r²SCAN+rVV10 elastic constants in VASP, 6 runs (97 to 103 atoms): 618 to 1,069 s each on 16 vCPUs (AMD EPYC, Intel Xeon).", "HSE06 levels in VASP, 4 runs (97 to 103 atoms): 196 to 247 s each on 16 vCPUs (AMD EPYC).", "r²SCAN optical spectrum in VASP, 4 runs (97 to 103 atoms): 357 to 620 s each on 16 vCPUs (AMD EPYC, Intel Xeon)."]}